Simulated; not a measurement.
{"step": "cyclo[CH(CH3)CH2N(CH3)2SiHO]* → cyclo[CH(CH3)CH2N(CH3)2SiO]* + H*", "face": "Ni(111)", "about": "Part of a network of reactions for the thermal atomic layer deposition of Ni on itself. The slab was cut from the crystal at rev-vdW-DF2's lattice (a = 3.497 Å), and is 6.1 Å thick, with its lowest 50% of atoms held. It's a magnet in rev-vdW-DF2, with up to 0.7 μB on an atom, and the learned potentials that proposed its structures take no spin. In rev-vdW-DF2's tests of this slab with Cl, CO and an adatom, a finer k-mesh than the energies' moved an energy of adsorption by up to 0.01 eV (0.8%), a wider cell (where the site was the same) by 0.007 eV (0.4%), and more held layers by 0.01 eV (0.6%), where the percentages are of those energies' mean size. r²SCAN+rVV10 makes the clean slab a stronger magnet than rev-vdW-DF2 does (0.81 μB an atom against 0.65), and can stand apart on it: counted from CH₄ and H₂, it puts a C atom 0.48 eV higher, against at most 0.13 on the pure metals without spin.", "method": "Plane-wave PAW DFT in our DFT code. rev-vdW-DF2 made the structures and vibrations, from starts that learned potentials proposed, and r²SCAN+rVV10, optB88-vdW and RPBE are single points on those structures. optB88-vdW is close kin to rev-vdW-DF2, so their agreement shows little, and RPBE has no dispersion, so it binds large fragments too weakly. A star marks what is adsorbed. Each fragment is alone in its cell on a clean face, where a film that grows is crowded and rough. Energies are electronic, with no zero-point energy unless they say so. The slab is Ni64, with its lowest 32 atoms held, in a cell of 0.85 nm² by 25 Å, with a dipole correction. Its k-mesh is 2×2 shifted for structures and 3×3 shifted for energies, which are extrapolated from a Gaussian smearing of 0.2 eV. Each energy had a search for lower electronic states. rev-vdW-DF2's also tested for a magnet, and the other methods have spin only where it found one. Wavenumbers are with the slab held still, so by the reduced mass the stretch of a bond to one of its atoms is too low, by up to about half where that atom is much the lighter. Reactants and products are each at their lowest found, and apart, from runs that aren't among those timed here. Atoms count as bonded within 1.22 times the sum of their covalent radii plus 0.1 Å, and hollows of different stacking aren't told apart.", "search": "The learned potential PET-MAD began 18 scans and 40 guesses with the bonds half made, and refined the lowest, which it also tried at 24 other places. Another learned potential climbed from 32 copies of the lowest tops. DFT tried 4 of the lowest paths, and a lower one may exist. Moves between sites and conformers are taken to be faster than the step. One calculator jumped between all these structures, which is the likely cause of any warning on its trajectory's energy.", "known_errors": ["Against 15 barriers of small molecules on Ru, Rh, Ir and NiAl, derived from measurements (three are those of functionals that match molecular beams, one of them RPBE), the mean absolute error was 0.41 eV (46% of the mean size) in rev-vdW-DF2, 0.50 (55%) in r²SCAN+rVV10, 0.35 (39%) in optB88-vdW and 0.16 (18%) in RPBE. On average rev-vdW-DF2 put the 7 from the gas 0.56 eV (77%) too low, the 5 splittings on the surface 0.29 eV (31%) too low and the 3 recombinations 0.28 eV (22%) too high. In rev-vdW-DF2, 29 differences between them of over 0.2 eV (0.87 on average) were 58% off, and 86% had the right sign. So rev-vdW-DF2 missed our pass mark (0.2 eV and 25%, with differences under 50% off and 85% right in sign). RPBE met it. Trends between faces are barely tested. No measured case had a halogen, a precursor or a large ligand, or was on Mo or a silicide.", "A random 162 steps were searched again on PET-MAD alone, about three times as hard and from another seed. In rev-vdW-DF2 its top was over 0.1 eV lower (about 14% of a typical barrier) in 24, and that much higher in 11. Only 10 of the lower ones were converged saddles that lead to the products, and those were at most 0.5 eV lower.", "As a test of the program alone, VASP made r²SCAN+rVV10 single points on the same structures for 1099 steps of smaller fragments without spin. Its barriers differed from our DFT code's by a mean 0.004 eV (0.6% of their mean size), and by at most 0.03."], "outcome": "The top is a saddle that was converged on DFT's forces, with a negative curvature along its mode. DFT relaxations from its two sides gave the structures before and after it. Those could stop at 0.05 eV/Å, so either may be a shelf and no true minimum.", "top_above_the_reactants_eV": {"rev-vdW-DF2": 0.01, "r²SCAN+rVV10": 0.03, "optB88-vdW": 0.01, "RPBE": 0.02, "range": "0.02 eV, of values near zero (0.02 eV without RPBE)"}, "reaction_energy_eV": {"rev-vdW-DF2": -0.35, "r²SCAN+rVV10": -0.26, "optB88-vdW": -0.34, "RPBE": -0.35, "range": "0.09 eV, 28% of their mean size (0.09 eV without RPBE)", "signs": "agree"}, "rates": {"about": "By transition-state theory, at kT/h over the highest in free energy of the top and the two sides, with no tunnelling, diffusion or count of equivalent paths. Where two fragments meet, a constant is per site, and is to be multiplied by both coverages. The adsorbate's atoms vibrate harmonically on a rigid slab, with imaginary modes and those under 50 cm⁻¹ raised to that, which understates the entropy of what is loosely bound.", "°C": [200, 300, 400], "forward": {"rev-vdW-DF2_zero_point_change_to_the_top_eV": -0.04, "rev-vdW-DF2_prefactor_over_the_top_at_300_°C_per_s": "7.9e+12", "log10_rate_constant_per_s": {"rev-vdW-DF2": [13.0, 13.1, 13.1], "r²SCAN+rVV10": [13.0, 13.0, 13.0], "optB88-vdW": [13.0, 13.1, 13.1], "RPBE": [13.0, 13.0, 13.0], "range": [0.0, 0.1, 0.1], "range_without_RPBE": [0.0, 0.1, 0.1]}}, "backward": {"rev-vdW-DF2_zero_point_change_to_the_top_eV": -0.04, "rev-vdW-DF2_prefactor_over_the_top_at_300_°C_per_s": "8.7e+12", "log10_rate_constant_per_s": {"rev-vdW-DF2": [9.3, 10.0, 10.6], "r²SCAN+rVV10": [10.3, 10.8, 11.2], "optB88-vdW": [9.4, 10.1, 10.6], "RPBE": [9.2, 9.9, 10.4], "range": [1.1, 0.9, 0.8], "range_without_RPBE": [1.0, 0.8, 0.6]}}}, "in_rev-vdW-DF2": {"apart": {"cyclo[CH(CH3)CH2N(CH3)2SiHO]*": "Si to 3 Ni; H to 1 Ni", "cyclo[CH(CH3)CH2N(CH3)2SiO]*": "Si to 3 Ni", "H*": "H to 3 Ni"}, "along_the_path": {"before": {"eV_against_the_top_on_the_structures_mesh": 0.0, "parting_Si19–H20_Å": 1.79, "bonded": "Si to 3 Ni; H to 1 Ni"}, "top": {"eV_against_the_top_on_the_structures_mesh": 0.0, "parting_Si19–H20_Å": 1.94, "bonded": "Si to 3 Ni; H to 1 Ni"}, "after": {"eV_against_the_top_on_the_structures_mesh": -0.37, "parting_Si19–H20_Å": 3.05, "bonded": "Si to 3 Ni; H to 3 Ni"}}, "at_the_top": {"bonds_to_the_slab_Å": {"Si19–Ni(s)": [2.19, 2.19, 2.37], "H20–Ni(s)": [1.53]}, "own_bonds_Å": {"C1–C5": 1.52, "C5–C7": 1.53, "C7–N10": 1.49, "N10–C11": 1.48, "N10–C15": 1.49, "N10–Si19": 2.08, "C5–O21": 1.42, "Si19–O21": 1.68}, "bader_charge_e": 0.6, "bader_charges_e": {"C1": 0.03, "C5": 0.52, "C7": 0.28, "N10": -1.11, "C11": 0.27, "C15": 0.27, "Si19": 1.67, "O21": -1.32}, "work_function_eV": {"clean": 5.33, "with_it": 2.97}, "d_band_centre_of_the_bonded_atoms_when_clean_eV": -1.46, "moment_of_the_cell_μB": {"clean": 41.45, "with_it": 39.98}, "largest_move_of_a_slab_atom_Å": 0.13, "wavenumbers_cm-1": "271i 44 48 58 95 113 138 164 197 233 244 258 283 298 315 360 366 408 457 471 495 571 721 811 866 917 937 984 1001 1065 1066 1080 1118 1161 1168 1228 1251 1299 1318 1351 1360 1381 1408 1415 1423 1430 1442 1443 1447 1450 1704 2883 2884 2926 2931 2942 2955 2985 3004 3009 3024 3028 3042", "structure_Å": "C1 0.00 0.00 4.76; H2 0.87 -0.26 4.13; H3 0.24 -0.23 5.81; H4 -0.18 1.08 4.66; C5 -1.23 -0.77 4.29; H6 -2.10 -0.47 4.90; C7 -1.03 -2.28 4.36; H8 -1.25 -2.69 5.36; H9 0.01 -2.54 4.09; N10 -1.91 -2.92 3.34; C11 -1.51 -4.33 3.12; H12 -1.66 -4.90 4.05; H13 -2.14 -4.76 2.32; H14 -0.46 -4.38 2.81; C15 -3.34 -2.86 3.73; H16 -3.94 -3.31 2.92; H17 -3.50 -3.42 4.67; H18 -3.66 -1.82 3.85; Si19 -1.67 -1.61 1.75; H20 0.13 -2.27 1.55; O21 -1.51 -0.44 2.94; Ni(s) -0.37 -2.21 0.10; Ni(s) -1.68 -0.02 -0.01; Ni(s) -2.95 -2.19 0.06"}}, "run_times": ["a search for a fragment's poses with the learned potential PET-MAD (85 atoms): 678 s on 16 vCPUs (AMD EPYC).", "a search for a step's saddles with the learned potential PET-MAD (85 atoms): 701 s on 16 vCPUs (Intel Xeon).", "rev-vdW-DF2 search for a saddle and its ends in our DFT code, with the learned potential PET-MAD choosing the steps, 2 runs (85 atoms): 666 to 2,921 s each on 16 vCPUs (AMD EPYC, Intel Xeon).", "rev-vdW-DF2 relaxation of a slab in our DFT code (64 atoms): 78 s on 16 vCPUs (AMD EPYC).", "rev-vdW-DF2 single point on a slab in our DFT code, with a search for lower electronic states, 3 runs (64 to 85 atoms): 123 to 237 s each on 16 vCPUs (AMD EPYC).", "r²SCAN+rVV10 single point on a slab in our DFT code, with a search for lower electronic states, 2 runs (64 to 85 atoms): 859 to 1,442 s each on 16 vCPUs (AMD EPYC, Intel Xeon).", "optB88-vdW single point on a slab in our DFT code, with a search for lower electronic states, 2 runs (64 to 85 atoms): 463 to 618 s each on 16 vCPUs (Intel Xeon).", "RPBE single point on a slab in our DFT code, with a search for lower electronic states, 2 runs (64 to 85 atoms): 161 to 187 s each on 16 vCPUs (AMD EPYC, Intel Xeon).", "searches for saddles and their ends with a learned potential, and not DFT (85 atoms): 27 s on one shared H100.", "rev-vdW-DF2 force constants of an adsorbate by finite differences in our DFT code, 4 runs (85 atoms): 595 to 2,114 s each on 16 vCPUs (AMD EPYC, Intel Xeon)."]}